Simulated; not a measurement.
{"formula": "Sc3Ni7B2", "space_group": "P6_3/mmc", "property": "optical response and colour of a metal", "method": {"name": "r²SCAN", "program": "dft", "known_error": "In our tests on 21 metals, its reflectance near 633 nm missed the measured one by 4 percentage points in the median, but by 19 to 28 in copper, TiN and AuAl₂, and in an earlier test by 38 in VN."}, "notes": ["The spectrum is that of independent particles, without local fields or spin–orbit coupling. The free electrons' damping isn't calculated, but taken as 0.1 eV. The transitions between bands are smeared by 0.1 eV, and their lifetimes, which would smooth peaks and dips, are left out.", "A reflectance is a flat surface's at normal incidence, and the colour is that of its mirror reflection in daylight. They and ε are means over polarisations. The film is free-standing and has that mean ε, and the sunlight is AM1.5G. The sphere is far smaller than the wavelength, and a value for a range is a mean over photon energy.", "The lowest plasmon is taken as the first energy at which ε₁ rises through zero with an ε₂ under 2, or under 5 if that zero is sharp. The strongest peak of energy loss can lie far higher. Over 8 eV ε₁ often grazes zero, so the plasmon can be many eV wide, and another zero could have counted. Its energy hasn't been tested against measurement."], "structure": {"cell": {"a": 4.886, "c": 13.823}, "sites": [["Sc", "2c", "1/3", "2/3", 0.25], ["Sc", "4f", "1/3", "2/3", 0.0329], ["Ni", "2a", 0, 0, 0], ["Ni", "12k", 0.1661, 0.3322, 0.6462], ["B", "2b", 0, 0, 0.25], ["B", "2d", "1/3", "2/3", 0.75]], "relaxed_in": "r²SCAN", "starting_structure": "a guess, made by putting other elements into another crystal's structure, and relaxing or resizing it with learned potentials"}, "values": {"unscreened_plasma_energy_of_free_electrons_eV": 3.11, "least_unscreened_plasma_energy_over_polarisations_eV": 2.64, "polarisation_of_plasmon_and_onset": "along c", "lowest_plasmon_eV": 9.86, "interband_onset_eV": null, "reflectance_percent": {"450 nm": 52, "550 nm": 58, "633 nm": 61, "650 nm": 62}, "permittivity_at_633_nm": {"ε1": -6.8, "ε2": 22}, "interband_ε2": {"0.5 eV": 60, "0.75 eV": 61, "1 eV": 51, "1.25 eV": 40, "1.5 eV": 32, "2 eV": 21, "3 eV": 12, "5 eV": 7.2}, "plasmonic_quality_−ε1/ε2_at_633_nm": 0.31, "colour_CIELAB": {"L*": 81, "a*": 1, "b*": 6, "C*": 6}, "sunlight_absorbed_by_an_opaque_piece_percent": 38, "daylight_through_a_10_nm_film_percent": 24, "width_of_hyperbolic_range_eV": 0.0, "absorption_of_a_small_sphere_in_water_um2_per_um3": {"400 to 700 nm": 17, "700 to 1350 nm": 4.0}, "mean_interband_ε2_from_800_to_2500_nm": 50}, "ground_state": {"method": "r²SCAN", "program": "dft", "energy_above_hull_meV_per_atom": 0, "magnetic_order": "none"}, "notes_on_the_results": {"notes": ["The free electrons' plasma energy is 3.11 eV (2.6 across c and 3.9 along c). The plasmon is given for light polarised along c, where the crystal conducts best. That polarisation's ε₁ first rises through zero at 0.92 eV, but with an ε₂ of 52 that is too damped to count as a plasmon. The lowest zero that is sharp, or has little loss, is the plasmon at 9.86 eV.", "For light polarised along c, the ε₂ of the transitions between bands is already over 1 at 0.3 eV, the lowest energy that is looked at, so no onset is given. A clear window, in which it stays under 1 just above the plasmon, is looked for only where the plasmon lies under 5 eV.", "At 633 nm, depending on the polarisation, it reflects 60% across c and 64% along c, a contrast of 3 points by the unrounded values.", "The absorption of a small sphere of it in water has no strong, clear peak between 0.5 and 5 eV, but rises to 73 μm² per μm³ by 5 eV. The sphere's plasmon needs ε₁ near −3.5 and a small ε₂.", "From 0.40 eV to 0.91 eV, ε₁ is negative for one polarisation and positive for another, and that is the widest of several such stretches. But to count as hyperbolic it has to be larger in size than ε₂ in both, and no such range is 0.05 eV wide. Within that stretch it comes nearest at 0.45 eV, where ε is 15 + 54i across c and −24 + 91i along c."]}, "run_times": {"this_property": ["r²SCAN single point with independent-particle optics (24 atoms, 324 k-points, 362 bands, k·p interpolation between the k-points): 74 s on 16 vCPUs (AMD EPYC)."]}}